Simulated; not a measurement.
{"material": "amorphous Si₇₄C₁₃N₁₃ at 2.398 g/cm³", "family": "covalent amorphous films", "design": {"base": "Si", "second": "N", "second_percent": 13, "third": "C", "third_percent": 13, "fourth": null, "fourth_percent": 0, "packing": 96}, "nominal_atomic_percent": {"C": 13.0, "N": 13.0, "Si": 74.0}, "method": "One cell of this glass, which learned potentials quenched from the melt and DFT then relaxed. One cell's values scatter about the glass's. Springs hindered gas molecules from forming while it was hot, and where there is Si they also hinder any O from bonding to C or H. The density is an input. So fast a quench leaves far more dangling bonds than a real film has, and the composition may really crystallise or unmix. VASP then calculated the cells in r²SCAN+rVV10 at one k-point, without spin. A cell counts as relaxed if no force is over 0.15 eV/Å. A learned potential proposes how the ions follow a strain or a field, and directions in which it slides are pinned. That can leave one cell's modulus a fifth too high. The moduli are Voigt's averages, an upper bound. Neighbours are counted within 0.4 Å of the sum of their covalent radii but not across four-membered rings, and their means are over the atoms other than hydrogen. The mean bond length averages each kind of bond's median, and leaves out bonds to hydrogen. The formation energy is from the elements' crystals and molecules, whose runs had their own cutoff and k-meshes, with no correction. The electrons' responses are plain r²SCAN's. The spectrum is of independent electrons on a finer mesh, with the empty bands raised by HSE06's shift. The index is at 633 nm, from ε∞ in a finite field, with that spectrum's dispersion. A defect's absorption can pull a cell's index below √ε∞.", "check_against_measurements": {"summary": "Against measurements on deposited films, at their measured densities, this method's mean error, and its root-mean-square error in a change, were: Young's modulus 15% high and 31% (9 cases, and 4 with no value); index 31% high and 76% (10 cases, and 7 with no value); dielectric constant κ 4% low and 23% (13 cases, and 1 with no value). Over amorphous materials of all sorts, they were 1% high and 2% for 50 bond lengths, and 1% high and 13% for 53 coordination numbers. The index did no better than predicting no change. No formation energy or thermal conductivity was compared.", "properties": {"Young's modulus": {"bar": "missed, with an error in a change of 31%, against a bar of 22% and 143% for predicting no change", "least_change_taken_as_resolved": "37%"}, "dielectric constant κ": {"bar": "missed, with an error in a change of 23%, against a bar of 15% and 40% for predicting no change", "least_change_taken_as_resolved": "27%"}, "mean bond length": {"bar": "missed, with an error in a change of 2.7% among films, against a bar of 2% and 22% for predicting no change", "least_change_taken_as_resolved": "4%"}, "mean coordination number": {"bar": "missed, with an error in a change of 13% (15% among films), against a bar of 10% and 69% for predicting no change", "least_change_taken_as_resolved": "17%"}}, "failed": {"refractive index": "an error in a change of 76%, against a bar of 3.5% and 18% for predicting no change"}}, "atoms_in_the_cell": {"C": 13, "N": 12, "Si": 72}, "density_g_per_cm3": 2.398, "youngs_modulus_gpa": 141.911, "mean_coordination": 3.753, "mean_bond_length_angstrom": 2.134, "formation_energy_ev_per_atom": 0.071, "pressure_gpa": -2.313, "bulk_modulus_gpa": 91.085, "shear_modulus_gpa": 57.207, "hse06_gap_between_levels_at_gamma_ev": 0.332, "failures": ["It gave no response to a field. Its gap in r²SCAN is under 0.25 eV, which is too narrow for a finite field."], "structure_from_the_learned_potential": {"cubic_cell_side_angstrom": 11.756, "positions_angstrom": {"C": [[4.204, 0.623, 6.739], [4.031, 5.161, 10.099], [5.009, 0.751, 3.936], [8.062, 11.278, 5.026], [6.371, 1.024, 1.023], [7.948, 1.977, 3.361], [4.571, 7.077, 3.197], [5.496, 0.149, 6.741], [2.24, 11.141, 3.948], [7.346, 8.837, 3.018], [1.987, 0.62, 4.52], [8.787, 2.906, 7.149], [9.165, 2.042, 6.305]], "N": [[7.702, 1.086, 0.658], [10.652, 1.013, 4.006], [3.724, 7.899, 5.75], [0.431, 3.12, 4.92], [11.699, 0.61, 6.569], [5.234, 9.927, 4.661], [2.452, 5.548, 5.057], [4.561, 9.949, 2.261], [1.9, 8.207, 3.671], [1.818, 4.086, 2.625], [1.31, 9.715, 6.036], [3.253, 3.08, 4.894]], "Si": [[10.667, 3.348, 1.067], [6.092, 1.753, 2.762], [3.07, 0.041, 8.13], [4.767, 4.366, 7.418], [10.705, 11.013, 10.728], [5.52, 8.826, 3.157], [4.267, 10.064, 0.54], [8.072, 1.355, 10.675], [4.067, 4.54, 5.301], [2.789, 5.186, 8.481], [5.337, 8.56, 5.842], [10.226, 1.339, 9.763], [1.103, 9.642, 4.281], [6.174, 11.508, 5.072], [5.186, 3.749, 1.859], [6.851, 7.071, 8.701], [6.821, 5.42, 7.058], [9.856, 9.046, 7.591], [5.509, 8.078, 0.099], [10.832, 1.174, 2.202], [8.84, 4.88, 1.507], [10.935, 5.932, 6.19], [4.708, 3.419, 9.539], [10.882, 4.28, 4.439], [6.762, 4.668, 0.257], [0.521, 11.726, 0.664], [3.034, 5.409, 11.673], [11.697, 2.935, 10.742], [7.014, 11.163, 10.16], [8.474, 10.33, 3.395], [1.006, 11.08, 7.176], [1.538, 6.248, 6.612], [1.63, 8.758, 10.141], [3.352, 9.412, 8.644], [8.993, 7.747, 9.316], [1.932, 9.866, 0.466], [8.68, 9.608, 11.033], [5.571, 8.903, 8.089], [2.827, 3.542, 1.282], [3.572, 1.381, 10.111], [5.344, 5.378, 3.57], [8.592, 10.862, 6.851], [0.297, 1.36, 5.013], [3.108, 7.167, 4.342], [3.872, 7.033, 1.419], [7.344, 5.399, 4.723], [1.862, 3.867, 4.312], [7.762, 8.37, 1.183], [0.219, 4.789, 2.315], [9.84, 7.921, 5.551], [0.078, 6.777, 1.101], [9.696, 7.152, 1.854], [1.16, 6.517, 10.841], [7.569, 7.728, 4.669], [1.803, 8.063, 1.909], [8.346, 4.192, 8.34], [10.236, 5.661, 8.488], [3.603, 1.416, 5.069], [0.504, 4.797, 9.431], [7.013, 3.317, 10.13], [11.684, 9.886, 8.9], [1.82, 1.829, 11.632], [8.642, 3.783, 3.556], [4.085, 10.92, 3.572], [5.246, 0.253, 11.457], [6.568, 10.975, 7.949], [5.625, 6.182, 10.487], [10.162, 0.796, 7.423], [8.629, 0.668, 2.058], [8.968, 1.151, 4.663], [10.496, 9.004, 3.587], [2.361, 8.468, 6.739]]}}, "structure_relaxed_by_dft": {"cubic_cell_side_angstrom": 11.756, "positions_angstrom": {"C": [[4.198, 0.632, 6.736], [4.038, 5.167, 10.098], [5.011, 0.755, 3.933], [8.064, 11.274, 5.04], [6.364, 0.979, 1.045], [7.94, 1.986, 3.353], [4.574, 7.111, 3.191], [5.481, 0.133, 6.751], [2.216, 11.137, 3.977], [7.346, 8.844, 3.015], [1.978, 0.626, 4.51], [8.883, 2.921, 7.172], [9.187, 2.024, 6.303]], "N": [[7.753, 1.126, 0.622], [10.631, 1.028, 4.007], [3.715, 7.919, 5.733], [0.413, 3.123, 4.905], [11.69, 0.589, 6.567], [5.245, 9.925, 4.675], [2.449, 5.55, 5.051], [4.545, 9.958, 2.27], [1.88, 8.203, 3.66], [1.811, 4.103, 2.62], [1.329, 9.72, 6.057], [3.241, 3.086, 4.884]], "Si": [[10.642, 3.318, 1.06], [6.102, 1.752, 2.723], [3.065, 0.062, 8.148], [4.839, 4.34, 7.375], [10.685, 11.018, 10.745], [5.514, 8.841, 3.164], [4.257, 10.077, 0.542], [8.071, 1.395, 10.663], [4.073, 4.54, 5.303], [2.789, 5.088, 8.464], [5.347, 8.531, 5.831], [10.232, 1.348, 9.747], [1.075, 9.626, 4.304], [6.169, 11.512, 5.068], [5.198, 3.765, 1.915], [6.909, 7.05, 8.706], [6.888, 5.378, 7.064], [9.826, 9.023, 7.648], [5.507, 8.099, 0.079], [10.791, 1.163, 2.199], [8.824, 4.863, 1.45], [10.927, 5.925, 6.174], [4.724, 3.428, 9.509], [10.86, 4.272, 4.416], [6.735, 4.666, 0.258], [0.522, 11.748, 0.668], [3.05, 5.388, 11.688], [11.704, 2.931, 10.737], [6.991, 11.207, 10.167], [8.469, 10.355, 3.389], [1.01, 11.086, 7.198], [1.541, 6.226, 6.615], [1.643, 8.728, 10.138], [3.372, 9.417, 8.651], [9.018, 7.751, 9.442], [1.922, 9.865, 0.46], [8.65, 9.679, 11.023], [5.585, 8.863, 8.085], [2.843, 3.527, 1.309], [3.604, 1.386, 10.115], [5.337, 5.417, 3.576], [8.594, 10.858, 6.879], [0.271, 1.361, 5.017], [3.097, 7.172, 4.331], [3.869, 7.042, 1.407], [7.346, 5.39, 4.719], [1.851, 3.883, 4.312], [7.759, 8.408, 1.155], [0.201, 4.776, 2.293], [9.839, 7.939, 5.573], [0.048, 6.768, 1.096], [9.66, 7.149, 1.814], [1.165, 6.477, 10.836], [7.595, 7.717, 4.64], [1.784, 8.06, 1.893], [8.42, 4.173, 8.373], [10.272, 5.655, 8.494], [3.618, 1.429, 5.057], [0.521, 4.753, 9.389], [7.014, 3.339, 10.116], [11.679, 9.878, 8.925], [1.837, 1.836, 11.63], [8.621, 3.787, 3.513], [4.079, 10.919, 3.592], [5.256, 0.249, 11.511], [6.558, 10.968, 7.968], [5.623, 6.197, 10.472], [10.158, 0.814, 7.426], [8.592, 0.655, 2.022], [8.937, 1.161, 4.662], [10.487, 9.039, 3.601], [2.364, 8.449, 6.748]]}}, "run_times": ["melt and quenches on learned NEPs in LAMMPS, and an anneal on PET-MAD-S 1.6, 6 runs (97 to 103 atoms): 2,041 to 3,429 s each on 4 vCPUs (AMD EPYC, Intel Xeon).", "r²SCAN+rVV10 relaxation in VASP, 6 runs (97 to 103 atoms): 375 to 1,212 s each on 16 vCPUs (AMD EPYC, Intel Xeon).", "r²SCAN response to a field in VASP, with no result, 3 runs: 51 to 83 s each on 16 vCPUs (AMD EPYC).", "r²SCAN+rVV10 elastic constants in VASP, 6 runs (97 to 103 atoms): 799 to 1,373 s each on 16 vCPUs (AMD EPYC).", "HSE06 levels in VASP, 4 runs (97 to 103 atoms): 86 to 157 s each on 16 vCPUs (AMD EPYC).", "r²SCAN optical spectrum in VASP, 4 runs (97 to 103 atoms): 417 to 674 s each on 16 vCPUs (AMD EPYC).", "r²SCAN response to a field in VASP (103 atoms): 3,494 s on 16 vCPUs (AMD EPYC).", "a step, with no result: 9,204 s on 16 vCPUs (AMD EPYC).", "r²SCAN+rVV10 force constants in VASP (103 atoms): 518 s on 16 vCPUs (Intel Xeon)."]}